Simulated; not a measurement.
{"formula": "Cr2Pt8P", "space_group": "P4/mmm", "property": "magnetic moments under pressure", "method": {"name": "r²SCAN, from cells of slightly less and more volume with the shape and atoms relaxed, at 0 K", "program": "dft", "known_error": "In our tests of r²SCAN on three strongly magnetic metals, the net moment's fall with pressure was within 12% of the measured one in two of them, but three times too small in YFe₂, and in 29 crystals whose d ln m/d ln V was 1 or more, another meta-GGA found no magnetic order in half, and typically differed by a factor of two in the rest."}, "notes": ["The values leave out spin–orbit coupling.", "The remaining notes are on the crystal's structure and ground state.", "r²SCAN can give a metal moments that are too large, or that the real one lacks, and can choose the wrong order."], "structure": {"cell": {"a": 3.898, "c": 10.838}, "sites": [["Cr", "2g", 0, 0, 0.3227], ["Pt", "2e", 0, 0.5, 0.5], ["Pt", "2h", 0.5, 0.5, 0.319], ["Pt", "4i", 0, 0.5, 0.1344], ["P", "1c", 0.5, 0.5, 0]], "relaxed_in": "r²SCAN", "starting_structure": "a guess, made by putting other elements into another crystal's structure, and relaxing or resizing it with learned potentials"}, "values": {"log_moment_slope_with_log_volume": 0.65, "hydrostatic_bulk_modulus_GPa": 234}, "ground_state": {"method": "r²SCAN", "program": "dft", "energy_above_hull_meV_per_atom": 0, "magnetic_order": "ferromagnetic"}, "notes_on_the_results": {"notes": ["With 2% less and more volume (steps of 0.02 in ln V), and the shape and atoms relaxed, in the same magnetic order, the pressure changes by +4.94 and −4.44 GPa, which is a bulk modulus of 234 GPa. Each 1% of volume changes a by 0.32% and c by 0.36%.", "The integral of the spin density's size, which is 0.69 μB per atom, changes by −1.30% when squeezed and by +1.32% when stretched, so d ln m/d ln V is 0.65. The net moment changes by −0.028 and +0.028 μB per formula unit."]}, "run_times": {"this_property": ["r²SCAN relaxation in a fixed cell, 7 runs (11 atoms, 588 k-points, spin-polarised): from 13 s (1 step) to 25 s (3 steps) on 16 vCPUs, summing to 2.3 min."]}}